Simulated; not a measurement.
{"formula": "Sc2CrTeO8", "space_group": "Cmmm", "property": "lattice thermal conductivity", "of": {"temperature_K": 300}, "method": {"name": "the phonons' Boltzmann equation with three-phonon, four-phonon and isotope scattering but none by spins, and wave-like tunnelling between branches, on forces from r²SCAN", "program": "The DFT code, phono3py 4.13 and FourPhonon 1.3, with our own scripts for the force constants", "known_error": "In our test of r²SCAN near 300 K on 44 crystals that are bonded in three dimensions, it lay typically 13% above single crystals' measured values and 50% above polycrystals', and one in ten was off by a factor of 2. None of those was a metal or a magnet, or held hydrogen."}, "notes": ["The conductivity is a mean over directions, for the perfect lattice as it is at 0 K, whether or not that survives to this temperature.", "The force constants were fitted to the forces in 58 randomly displaced supercells, with Born charges found by perturbation theory with PBEsol+U, on the crystal as relaxed in that, with a U of 2.8 eV on Cr.", "The forces are those of the antiferromagnetic state that was calculated, at 0 K. Heat that the spins carry is left out, and so is their scattering of phonons. That scattering would lower the lattice's part, above all where the spins are disordered. In our test at 300 K, MnF₂, MnO and MnTe, and NiO and Fe₂O₃ with a U, came out at 0.7 to 1.4 times their measured conductivities, but Cr₂O₃ at 3.4 times.", "The strongest bonds set the cubic forces' share, which says little of a loosely held atom.", "The carriers' medians are weighted by the heat that each mode carries, and that of the free path needn't be the product of the other two. These medians follow whichever modes still carry the heat, so more scattering can raise them.", "Branches are counted from the lowest at each wavevector.", "The phonons' mesh has 686 wavevectors, and a listed mode's share of the heat is that of all its equivalent wavevectors together. The modes nearest Γ also stand for the longer waves that the mesh misses, so their shares, and those of the lowest frequencies, depend on the mesh.", "Tunnelling between branches is in the conductivity, and is left out of the shares of the heat and of the medians.", "The crystal is taken as perfectly ordered, and any mixing of its elements on one kind of site, as in a solid solution, would usually lower the conductivity, and greatly if their masses differ widely.", "An element's sites are numbered in the order in which the structure lists them.", "The heat capacity and the diffusivity too are the vibrations' alone.", "Wavevectors q are in the reciprocal axes of the conventional cell.", "The values leave out spin–orbit coupling.", "The remaining notes are on the crystal's structure and ground state.", "r²SCAN can choose the wrong magnetic order, or give one to a crystal that really has none."], "caution": "The crystal's structure or ground state is in some doubt; see the notes after the results.", "structure": {"cell": {"a": 6.495, "b": 6.762, "c": 6.156}, "sites": [["Sc", "4k", 0, 0, 0.2443], ["Cr", "2b", 0.5, 0, 0], ["Te", "2c", 0.5, 0, 0.5], ["O", "4g", 0.2166, 0, 0], ["O", "4h", 0.2075, 0, 0.5], ["O", "8n", 0, 0.316, 0.2559]], "relaxed_in": "r²SCAN", "starting_structure": "a calculated one from the Alexandria database"}, "values": {"conductivity_W_per_m_K": 18, "conductivity_by_axis_W_per_m_K": {"a": 19, "b": 13, "c": 22}, "isotopically_pure_conductivity_W_per_m_K": 18, "conductivity_in_100_nm_grains_W_per_m_K": 11, "conductivity_by_axis_within_one_100_nm_grain_W_per_m_K": {"a": 11, "b": 8.4, "c": 14}, "frequency_below_which_heat_is_carried_in_100_nm_grains_cm-1": {"50%": 124, "90%": 311}, "percent_of_heat_by_the_lowest_three_branches_in_100_nm_grains": 62, "lattice_thermal_diffusivity_mm2_per_s": 6.5, "isochoric_heat_capacity_MJ_per_m3_K": 2.71, "heat_carriers": {"median_free_path_nm": 51, "median_speed_km_per_s": 4.1, "median_lifetime_ps": 11, "percent_of_heat_capacity_that_carries_half_the_heat": 1.2}, "frequency_below_which_heat_is_carried_cm-1": {"50%": 99, "90%": 257}, "percent_of_heat_by_frequency_cm-1": {"0 to 50": 17, "50 to 100": 35, "100 to 150": 24, "150 to 200": 8, "200 to 250": 6, "250 to 300": 4, "300 to 350": 3, "over 350": 4}, "percent_of_heat_by_branch": {"1": 32, "2": 25, "3": 19, "4": 3, "5": 2, "6": 2, "7 to 36": 17}, "modes_that_carry_the_most_heat": [{"branch": 3, "at": "q = (0, 0, 1/7)", "equivalent_wavevectors": 2, "frequency_cm-1": 70, "speed_km_per_s": 8.9, "lifetime_ps": 40, "percent_of_heat": 3.1}, {"branch": 1, "at": "q = (1/7, 0, 0)", "equivalent_wavevectors": 2, "frequency_cm-1": 22, "speed_km_per_s": 3.0, "lifetime_ps": 320, "percent_of_heat": 2.7}, {"branch": 3, "at": "q = (1/7, 1/7, 1/7)", "equivalent_wavevectors": 8, "frequency_cm-1": 103, "speed_km_per_s": 8.1, "lifetime_ps": 13, "percent_of_heat": 2.4}, {"branch": 3, "at": "q = (1/7, 1/7, 0)", "equivalent_wavevectors": 4, "frequency_cm-1": 75, "speed_km_per_s": 8.5, "lifetime_ps": 19, "percent_of_heat": 2.2}, {"branch": 1, "at": "q = (0, 1/7, 1/7)", "equivalent_wavevectors": 4, "frequency_cm-1": 48, "speed_km_per_s": 5.0, "lifetime_ps": 52, "percent_of_heat": 2.1}, {"branch": 1, "at": "q = (0, 1/7, 0)", "equivalent_wavevectors": 2, "frequency_cm-1": 20, "speed_km_per_s": 2.9, "lifetime_ps": 290, "percent_of_heat": 2.1}, {"branch": 2, "at": "q = (0, 0, 1/7)", "equivalent_wavevectors": 2, "frequency_cm-1": 44, "speed_km_per_s": 5.5, "lifetime_ps": 64, "percent_of_heat": 1.9}, {"branch": 3, "at": "q = (0, 1/7, 1/7)", "equivalent_wavevectors": 4, "frequency_cm-1": 81, "speed_km_per_s": 7.6, "lifetime_ps": 20, "percent_of_heat": 1.9}], "heat_capacity_weighted_anharmonic_linewidth_percent_of_frequency": 1.3, "cubic_forces_at_classical_thermal_displacements_percent_of_harmonic": 14, "four_phonon_percent_of_heat_carrying_phonons_scattering": 3, "tunnelling_percent_of_conductivity": 3}, "ground_state": {"method": "r²SCAN", "program": "dft", "energy_above_hull_meV_per_atom": 76, "magnetic_order": "antiferromagnetic"}, "notes_on_the_results": {"notes": ["The conductivity would be 3% higher without four-phonon scattering, and 1% higher in the relaxation-time approximation.", "Our own correction for the longest sound waves, which phono3py's mesh samples poorly, gives 13% of the conductivity.", "The grains' walls are taken to scatter every phonon. The conductivity in grains includes 0.51 W/(m K) of tunnelling, which was calculated again with the walls' scattering added to the modes' widths. The values by axis within one grain include tunnelling.", "By the fitted force constants, the lowest optical mode at Γ is 122 cm⁻¹, with 100% of its kinetic energy on O (43% on O3 and 37% on O2); and the lowest mode of the waves that double the cell, at q = (0, 0, 1/2), is 78 cm⁻¹, moving the atoms mostly along b, with 56% of its kinetic energy on Te, 25% on Sc and 18% on O (12% on O3). A mode can be low because its atoms are heavy, so these shares needn't show which atom is held most loosely.", "A separate calculation of its harmonic spectrum, by frozen waves, found no imaginary mode at its own wavevectors.", "The remaining notes are on the crystal's structure and ground state.", "Without a U, the gap in r²SCAN of a compound with moments on an open d shell can be several times too narrow."]}, "run_times": {"this_property": ["Drawing of randomly displaced supercells: 2 s on 4 vCPUs (AMD EPYC).", "r²SCAN single point, 62 runs (spin-polarised): from 40 s (72 atoms, 9 k-points) to 3.6 min (120 atoms, 12 k-points) on 16 vCPUs (AMD EPYC), summing to 98 min.", "PBEsol+U single point, 4 runs (24 atoms, spin-polarised): from 9 s (3×3×3 k-mesh, light settings) to 13 s (32 k-points) on 4 vCPUs (AMD EPYC), summing to 43 s.", "PBEsol+U single point, 2 runs (24 atoms, spin-polarised): 7 s (147 k-points) and 12 s (192 k-points) on 16 vCPUs (AMD EPYC).", "PBEsol+U search for the lowest filling of the orbitals, 2 runs (24 atoms, 16 k-points, spin-polarised, light settings): 12 to 61 s each on 4 vCPUs (AMD EPYC).", "PBEsol+U relaxation (24 atoms, 72 k-points, spin-polarised, 5 steps): 12 s on 16 vCPUs (AMD EPYC).", "PBEsol+U single point with band energies, 2 runs (24 atoms, 147 k-points, spin-polarised): 14 s (bands at 34 k-points) and 22 s (bands at 97 k-points) on 16 vCPUs (AMD EPYC).", "PBEsol+U DFPT permittivity and Born charges with their ground state (24 atoms, 147 k-points, further k-points of its own for the field's response, spin-polarised): 96 s on 16 vCPUs (AMD EPYC).", "phono3py and FourPhonon, phonon Boltzmann transport with three-phonon scattering and randomly sampled four-phonon processes, after a fit of force constants to given forces (12 atoms, 686 three-phonon q-points): 3.8 min on 16 vCPUs (AMD EPYC).", "Together these used 28 vCPU-hours."]}}